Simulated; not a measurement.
{"formula": "CaAs2O6", "space_group": "P-31m", "property": "electronic permittivity and Born charges", "method": {"name": "HSE06 perturbation theory, with the ions held, on the structure from r²SCAN", "program": "dft", "known_error": "In our tests of HSE06 on 19 crystals without moments, the electronic permittivity was typically 2% from the measured one, and at worst 35% too low."}, "notes": ["The indices and the reflectance, at normal incidence, hold well below the gap and above the vibrations, and the polarisability is by Clausius and Mossotti's relation. A single permittivity is a mean over directions, and the single index and the reflectance follow from the mean electronic permittivity. The principal indices are listed lowest first, and the birefringence is their spread.", "Tensors have x along a and y in the plane of a and b, and a Born tensor is that of the atom at its site's listed position, with a row for each direction of the field.", "The structure's stability wasn't tested in HSE06.", "The remaining notes are on the crystal's structure and ground state.", "The gap in r²SCAN is typically 20 to 30% too narrow, by our tests."], "structure": {"cell": {"a": 4.841, "c": 5.097}, "sites": [["Ca", "1a", 0, 0, 0], ["As", "2d", "1/3", "2/3", 0.5], ["O", "6k", 0.3769, 0, 0.2981]], "relaxed_in": "r²SCAN", "starting_structure": "a calculated one from the Materials Project"}, "values": {"electronic_permittivity": 3.23, "refractive_index": 1.8, "principal_refractive_indices": [1.684, 1.85, 1.85], "birefringence": 0.166, "reflectance_below_the_gap": 0.081, "electronic_polarisability_Å3_per_formula_unit": 10.5, "electronic_permittivity_tensor": [[3.42, 0, 0], [0, 3.42, 0], [0, 0, 2.84]], "born_charges_e": [{"site": "Ca", "mean": 2.61, "tensor": [[2.36, 0, 0], [0, 2.36, 0], [0, 0, 3.12]]}, {"site": "As", "mean": 4.25, "tensor": [[4.95, 0, 0], [0, 4.95, 0], [0, 0, 2.86]]}, {"site": "O", "mean": -1.85, "tensor": [[-1.64, 0, -0.34], [0, -2.45, 0], [-0.4, 0, -1.47]]}]}, "measured": ["Measured: refractive index 1.629 (at 589 nm, least principal value).", "Measured: refractive index 1.635 (at 589 nm, greatest principal value)."], "ground_state": {"method": "r²SCAN", "program": "dft", "energy_above_hull_meV_per_atom": 0, "magnetic_order": "none"}, "run_times": {"this_property": ["HSE06 single point (9 atoms, 3×3×3 k-mesh): 9 s on 16 vCPUs (AMD EPYC).", "HSE06 DFPT permittivity and Born charges with their ground state (9 atoms, 3×3×3 k-mesh, 4×4×4 k-mesh for the field's response in a reduced basis, 3×3×3 k-mesh for the exact exchange in that response): 5.3 min on 16 vCPUs (AMD EPYC).", "Together these used 88 vCPU-minutes."]}}